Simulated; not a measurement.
{"property": "binding energies and charge levels of a defect pair", "host": "silicon", "formula": "Si", "space_group": "Fd-3m", "defect": "Ga on a site of Si next to P on a site of Si", "symbol": "Ga_Si–P_Si", "method": "The defects' values and the gaps are calculated by DFT, and not measured. The main ones are the hybrid HSE06's, with r²SCAN's beside them where those were obtained. The program is the DFT code, a plane-wave PAW code, at 420 eV, with one mean-value k-point in each supercell. In every functional the cell is held at r²SCAN's lattice, and the host's sites and the distances between them are r²SCAN's. At each charge r²SCAN relaxed many starts in the small cell (sites, bonds made or broken, spins and random moves), and the best of those in the main cell. HSE06 then relaxed the best few at the charges that might be stable, with further starts where a carrier might settle on one atom. In the main cell the lowest states' energies add r²SCAN's change from that k-point to a 2×2×2 mesh. Charged cells have Kumagai and Oba's correction (Phys. Rev. B 89, 195205), by our own code, with the static permittivity. Band edges are the perfect crystal's in the same functional, a hybrid's from a coarse mesh plus r²SCAN's change to a fine one, and they aren't shifted to the measured gap. As a check of the size, r²SCAN's lowest structures were relaxed again in the large cell. There is no spin–orbit coupling, dispersion term or vibrational energy. Each run's spin is collinear and fixed. Open shells with no net spin were tried only on dangling bonds in a covalent crystal, or where some moments had turned over by themselves. Holes on separate anions were mostly tried only with parallel spins, so their net spin is undecided.", "known_error": "Against 60 measured levels of pairs, most of them in Si and none a deep one in an oxide, this method's HSE06 missed by 0.09 eV on average and by at most 0.42, so close levels or spins may be in the wrong order, and 14 of the 60 came out metastable or at or beyond a band's edge. Against 18 measured binding energies HSE06 missed by 0.21 eV on average and by at most 0.74, nearly always binding too strongly. Other functionals' values weren't checked against measurements. Levels in wide-gap oxides and nitrides are probably less sure, since they move with the share of exact exchange. The large cell moved about 95% of r²SCAN's levels and bindings by 0.09 eV or less, though it tends to move a layered host's further. Searching 61 defects again, with three times the random moves, found a lower state in HSE06 for 5 of them, by 0.2 to 0.5 eV, and at 7 of 183 stable charges.", "definitions": "The two parts are nearest neighbours of their kinds of site, and an interstitial lies beside its partner or on an atom beside it. A binding energy is the separate parts' energy less the pair's, so it's positive where they attract. At a fixed charge the parts share it in the cheapest way that their counted states allow, which may leave a hole (h⁺) or an electron (e⁻) to the crystal. At a given Fermi level each has its own stable charge, and electrons come and go at that level. A neutral defect is the lowest of its neutral state and its charged ones with their carriers given to the crystal, at the band's edge or self-trapped. Each charge has the lowest sites, shape and spin that were found for it, so a level may join states on unlike sites. Levels are thermodynamic. Stable charges, structures and unlabelled values are HSE06's. A level at or just beyond an edge is of a localised state, and may lie inside the real gap, above all where HSE06's is too narrow. Another functional's values are for the same charges, from its own valence band, and may lie outside its own gap. They're left out where no such state was obtained in it, or its lowest isn't counted. A state isn't counted if a carrier has over 30% of its weight spread on the far half of the atoms, so shallow, hydrogen-like levels are missing, and such a donor or acceptor shows as charged across the gap. Nor is one in which the host breaks down at an extreme charge, by joining its anions with more holes than the parts bring or by further atoms leaving their sites, though most that have a milder charge's shape do count, as do most pairs with v_O at +2. Such states weren't searched in full. A state's energy is its cell's less the perfect cell's, with its electrons exchanged at the valence band's top and no reservoir for its atoms. Its nearest atoms are in Å from its middle. An atom's moment is the spin in its share of the cell, which can be a neighbour's dangling bond's. A small v is a vacancy.", "notes_with_values_in_HSE06_unless_they_name_another_method": [], "band_gap_eV": {"HSE06": 1.14, "r2SCAN": 0.77}, "binding_energies": {"at_fixed_charge": [{"reaction": "Ga_Si(-1) + P_Si(+1) → Ga_Si–P_Si(0)", "binding_eV": {"HSE06": 0.76, "r2SCAN": 0.73, "r2SCAN_in_the_large_cell": 0.73}}], "by_fermi_level_in_HSE06": [{"fermi_level": "the valence band's top", "reaction": "Ga_Si(-1) + P_Si(+1) → Ga_Si–P_Si(0)", "binding_eV": {"HSE06": 0.76}}, {"fermi_level": "mid-gap", "reaction": "Ga_Si(-1) + P_Si(+1) → Ga_Si–P_Si(0)", "binding_eV": {"HSE06": 0.76}}, {"fermi_level": "the conduction band's bottom", "reaction": "Ga_Si(-1) + P_Si(+1) → Ga_Si–P_Si(0)", "binding_eV": {"HSE06": 0.76}}], "between_neutral_defects_in_HSE06": {"binding_eV": {"HSE06": 1.91}, "with_their_carriers_in_the_crystal": ["Ga_Si(-1)", "P_Si(+1)"]}, "further_apart_in_r2SCAN": {"charge": 0, "about": "Some pairings beyond nearest neighbours, on the nearest pair's kinds of site, each relaxed once at its spin, with no search. A negative energy means that it's bound more strongly.", "pairings": [{"sites_apart_Å": 3.85, "energy_above_the_nearest_pair_eV": {"r2SCAN": 0.4}}, {"sites_apart_Å": 4.52, "energy_above_the_nearest_pair_eV": {"r2SCAN": 0.48}}, {"sites_apart_Å": 5.45, "energy_above_the_nearest_pair_eV": {"r2SCAN": 0.51}}]}}, "stable_charges_in_HSE06": [0], "charge_transition_levels": [], "parts_alone": {"Ga_Si": {"stable_charges_in_HSE06": [-1], "charge_transition_levels": []}, "P_Si": {"stable_charges_in_HSE06": [1], "charge_transition_levels": []}}, "states": [{"method": "HSE06, with r²SCAN's change to the finer mesh in its energy", "charge": 0, "stable_for_fermi_levels_eV": [0.0, 1.14], "net_spin_μB": 0, "structure": "One P lies on a 4-fold site of Si, with 3 Si at 2.32 Å and 1 Ga at 2.43 Å. One Ga lies on a 4-fold site of Si, with 3 Si at 2.39 Å and 1 P at 2.43 Å. Those two atoms are 2.43 Å apart.", "energy_eV": {"HSE06": -3267.268}, "of_which_Kumagai_Oba_correction_eV": 0, "nearest_atoms": ["P 0.70 -0.70 -0.70", "Ga -0.70 0.70 0.70", "Si 2.03 -2.03 0.66", "Si -0.66 -2.03 -2.03", "Si 2.03 0.66 -2.03", "Si 0.71 2.07 2.07", "Si -2.07 2.06 -0.71", "Si -2.07 -0.71 2.07"]}], "search": {"charges_tried": [-2, -1, 0, 1, 2], "r2SCAN_relaxations_in_the_small_cell": 217, "r2SCAN_relaxations_in_the_main_cell": 5, "HSE06_relaxations": 1}, "host_crystal": {"lattice": "relaxed in r²SCAN", "primitive_cell_Å": ["0.0000 2.7221 -2.7221", "-2.7221 -2.7221 0.0000", "0.0000 2.7221 2.7221"], "atoms_Å": ["Si -2.0415 0.6805 -2.0416", "Si -0.6805 2.0416 2.0416"], "static_permittivity_in_r2SCAN_xx_yy_zz": [11.7, 11.7, 11.7], "supercells": {"small": {"atoms": 64, "nearest_image_Å": 10.9}, "main": {"atoms": 216, "nearest_image_Å": 16.3, "matrix": [[-3, -6, -3], [-3, 0, 3], [-3, 0, -3]], "k_point": [0.23, -0.23, -0.25]}, "large": {"atoms": 512, "nearest_image_Å": 21.8}}}, "run_times": ["search of many r²SCAN relaxations, four at a time, in the small cell, 9 runs (64 atoms): 311 to 1,404 s each on 16 vCPUs (AMD EPYC).", "r²SCAN relaxation, in the main cell, 9 runs: 62 to 180 s each on 8 vCPUs (AMD EPYC).", "HSE06 band edges, in the primitive cell (2 atoms): 7 s on 32 vCPUs (AMD EPYC).", "r²SCAN band edges, in the primitive cell, 2 runs (2 atoms): 6 to 14 s each on 32 vCPUs (AMD EPYC).", "HSE06 relaxation, in the main cell, 2 runs: 7 to 8 s each on one H100.", "r²SCAN single point, in the main cell on 2×2×2 k-points, 6 runs: 87 to 142 s each on 16 vCPUs (AMD EPYC).", "r²SCAN single point, in the main cell: 55 s on 8 vCPUs (AMD EPYC).", "r²SCAN relaxation, in the large cell: 113 s on 32 vCPUs (AMD EPYC).", "r²SCAN relaxation, in the large cell: 8 s on one H100."]}